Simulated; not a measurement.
{"formula": "YbB12", "space_group": "Fm-3m", "property": "relaxed structure and formation energy", "method": {"name": "r²SCAN", "program": "dft", "known_error": "On alloys and other crystals with few anions or none in our tests, it missed measured formation enthalpies by 0.05 eV per atom and volumes by 1.5% on average."}, "notes": ["A learned potential took the relaxation's first steps, and DFT finished it. No distortion of lower symmetry was looked for, except any that an order of spins or orbitals brings, so the crystal may be unstable against one.", "The values with spin–orbit coupling rest on a further run, with no atom moved and the spins started along c. All the others leave it out.", "The hull is built from a list of measured and predicted phases of these elements, in the same method. Most of those were relaxed by a learned potential and then loosely by DFT, which in a few left the potential's cell as it was.", "The formation energy is relative to fcc Yb and α-rhombohedral B.", "Our list of phases has no other structure of this formula, so none was compared.", "r²SCAN binds trivalent Yb too weakly, by about 0.6 eV for each Yb atom beyond its usual error, and divalent YbCl₂ by 0.4, in our tests against measurement. It also puts Yb's filled 4f levels too high, which narrows the gap of a compound of divalent Yb or closes it."], "caution": "Some of these results are doubtful; see the notes after them.", "structure": {"cell": {"a": 7.464}, "sites": [["Yb", "4a", 0, 0, 0], ["B", "48i", 0.5, 0.1688, 0.1688]], "relaxed_in": "r²SCAN", "before_relaxation": {"source": "a measured one from the Crystallography Open Database", "space_group": "Fm-3m", "cell": {"a": 7.463}, "sites": [["Yb", "4a", 0, 0, 0], ["B", "48i", 0.5, 0.1693, 0.1693]]}}, "values": {"formation_energy_eV_per_atom": -0.231, "energy_above_hull_meV_per_atom": 33, "cohesive_energy_eV_per_atom": 6.1, "band_gap_eV": 0.0, "states_at_fermi_level_per_eV_per_atom": null, "unenhanced_sommerfeld_coefficient_mJ_per_K2_per_mol_of_atoms": null, "density_g_per_cm3": 4.84, "volume_Å3_per_atom": 8.0, "magnetic_order": "antiferromagnetic", "kind_of_order_is_decided_in_this_method": true, "net_moment_μB_per_formula_unit": 0.0, "formation_energy_with_spin_orbit_eV_per_atom": -0.238, "band_gap_with_spin_orbit_eV": 0.0, "states_at_fermi_level_with_spin_orbit_per_eV_per_atom": null, "dimensions_of_bonding": 3, "is_polar": false, "nearest_neighbours_Å": {"B–B": 1.71, "Yb–B": 2.77}, "neighbours": {"Yb": "24 B at 2.77 Å", "B": "5 B (1 at 1.71 and 4 at 1.78 Å) and 2 Yb at 2.77 Å"}, "lowest_mixture_of_other_formulas": [{"formula": "YbB6", "space_group": "Pm-3m", "share_of_atoms": 0.538, "formation_energy_eV_per_atom": -0.491, "structure_is_from": "the Materials Project"}, {"formula": "B", "share_of_atoms": 0.462}], "energy_above_that_mixture_meV_per_atom": 33}, "measured": ["Measured at 293 K: a = 7.463 Å (Bolotina et al., Acta Crystallographica B, 2020; COD 2108730). The relaxed volume is the same. In the measured cell, the relaxed fractional coordinates put every atom within 0.01 Å of its measured place.", "The measured band gap is 0.015 eV, an indirect gap, at 8 K, from the onset of optical conductivity, on a single crystal, taken here to be of the form with space group Fm-3m (Okamura et al., arXiv:cond-mat/0503738, 2005).", "The measured valence of the f ion is about 2.90, by hard x-ray photoemission (quoted by Kanai et al., arXiv:1504.06248, 2015).", "The measured bulk modulus is 201.5 GPa, by ultrasonic pulse echo, on a single crystal (Kurihara et al., arXiv:2102.08615, 2021).", "The measured elastic constant C₄₄ is 177.4 GPa, by ultrasonic pulse echo, on a single crystal (Kurihara et al., arXiv:2102.08615, 2021).", "A measured gap includes the effects of vibrations and of spin–orbit coupling, which usually narrow it, and an optical one is lower again by the exciton's binding. Where the gap is indirect, a value that isn't said to be direct or indirect may be the lowest direct gap.", "Measured: band gap 0.01 eV (cubic UB12-type, high-resolution photoemission spectroscopy).", "Measured: band gap 0.03 eV (optical conductivity).", "Measured: density 4.825 g/cm³ (X-ray density).", "Measured: volume 7.99 Å³/atom (200 K, diffraction).", "Measured: volume 7.99 Å³/atom (293 K, diffraction)."], "notes_on_the_results": {"notes": ["The relaxed crystal is itself among the listed phases, one from the Materials Project, and the Materials Project or the COD lists a sample in its space group.", "DFT often gives a metal weak moments that the real one lacks, so this one's may not be real.", "Any gap is under 0.05 eV, as the valence and conduction bands touch or nearly do.", "Spin–orbit coupling takes its largest spin moment from 0.26 to 0.14 μB.", "No value is given for the states at the Fermi level or the Sommerfeld coefficient, since the states vary too steeply with energy there for an average to describe them."]}, "run_times": {"relaxation_and_ground_state": ["r²SCAN single point, 7 runs (13 atoms): from 3 s (7×7×7 k-mesh, light settings) to 32 s (1,024 k-points, spin-polarised) on 4 vCPUs (AMD EPYC), summing to 98 s.", "r²SCAN single point, 4 runs (spin-polarised): from 15 s (26 atoms, 216 k-points, light settings) to 34 s (52 atoms, 128 k-points, light settings) on 16 vCPUs (AMD EPYC), summing to 97 s.", "r²SCAN relaxation (13 atoms, 7×7×7 k-mesh, spin-polarised, 4 steps): 16 s on 16 vCPUs (AMD EPYC).", "r²SCAN single point with band energies (26 atoms, 512 k-points, bands at 150 k-points, spin-polarised): 52 s on 16 vCPUs (AMD EPYC).", "r²SCAN single point with density of states (26 atoms, 108 k-points, 864-point k-mesh for the density of states, spin-polarised): 14 s on 16 vCPUs (AMD EPYC).", "r²SCAN+SOC single point with density of states (26 atoms, 108 k-points, 864-point k-mesh for the density of states): 5.7 min on 16 vCPUs (AMD EPYC).", "Together these used 2.4 vCPU-hours."]}}